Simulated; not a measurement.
{"film": "amorphous In–Ga–Zn oxide (In:Ga:Zn = 4:2:3)", "defect": "one added H", "method": "Plane-wave PAW DFT in VASP 6.6.1, with the potentials In_d, Ga_d_GW, Zn, O and H, at 450 eV, in a periodic amorphous cell of about 72 metal atoms, made self-consistent at the one k-point (¼, ¼, ¼). Each run begins with a rough one in PBEsol, which in a charged cell gives a BRMIX warning, as it starts from neutral atoms. Every run is a single point at a structure that r²SCAN relaxed in our DFT code, in a cell that a learned potential had quenched. A defect's structure is a minimum from a search about one site. It needn't be the lowest there, nor its charge the stable one. The cell has one defect for about 100 O, and a uniform background cancels any charge. Its O are matched to the perfect film's by the least movement, which also names any vacant site, and a distance from the defect is from the nearest of that site and its H. r²SCAN and LAK are meta-GGAs, and HSE06 is a screened hybrid. A quadrupole coupling, as NMR sees it, is C_Q = eQV_zz/h, where V_zz is the largest principal value in size of the electric field gradient at the nucleus, with the atoms at rest and no spin. η is that tensor's asymmetry, from 0 to 1, and near 1 the sign of C_Q means little. Q is 2.85783 for ²H, −25.58 for ¹⁷O, 772 for ¹¹⁵In, 107 for ⁷¹Ga and 122 for ⁶⁷Zn, in mb (Pyykkö, Mol. Phys. 116, 1328, 2018), the last good to 8%. The cores are frozen, so their polarisation is left out. The atoms described are any H, any hydroxyl's O, the nearest metal to any H on metal and, where electrons are trapped, the nearby metal or pair of metals whose spheres gain most s electrons in r²SCAN. Beside an H, those must also match the metals that hold the electrons in our DFT code. If that leaves no O or no metal, the most changed one is added, which is that within 4 Å whose 1s level the defect moves most, up or down. In, Ga and Zn count as bonded to O within 2.65, 2.35 and 2.5 Å, and to H within 2.45, 2.2 and 2.25, and H to O within 1.3.", "film's_making": "The film is modelled by 6 cubic, periodic and stoichiometric cells of 168 atoms, with no surface and no hydrogen of their own. A learned potential cooled each from a melt, at 10 K/ps from 1,900 to 700 K, at no pressure. 2 more of this film's cells were dropped for beginning to crystallise. r²SCAN relaxed the cells to zero pressure, though a cube keeps a shear stress of about 1 GPa, and aged them: it put a vacancy (neutral, and +2) or a proton at each O, or a hydride beside each metal atom, relaxed, undid that and relaxed again, and kept any form that was over 0.04 eV lower with no O–O or metal–metal bond. A wider search can still find lower ones. A sputtered or ALD film isn't made so, and its structure may differ.", "known_errors": "Against PySCF's r²SCAN with all electrons in 11 small molecules, the gradients at In, Ga and Zn were on average 10 to 12% too small with the usual potentials, and 2 to 4% with semicore ones, which free the next s and p shells. With either they were about 4% too small at O, and 3% too large at H. In four cells of amorphous InGaZnO₄, semicore potentials raised In's by 10%, Ga's by 9% and Zn's by 4%. No value here is corrected for that. In five defects' cells with the usual potentials, a cutoff of 600 eV or four k-points moved an element's in r²SCAN by under 1% on average. No larger cell was tried, and no second code has repeated a film.", "lab_check": "Against seven measured couplings of Zn, Ga and O in crystalline oxides and hydroxides, r²SCAN's median miss was 20%, which misses our bar of 15%, LAK's 20% and HSE06's 18%. r²SCAN's were 20 to 26% too small at three Ga, 43% at the one Zn, and up to 17% too large at three O. With semicore potentials, which we tried afterwards, its median miss was 18%. We found none at In or H, or in a film.", "series": "Quadrupole couplings: added H atoms in amorphous In–Ga–Zn oxide (In:Ga:Zn = 4:2:3)", "cell": {"name": "cell 1, site 167", "atoms_with_no_defect": "In32 Ga16 Zn24 O96", "side_Å": 12.83, "film's_density_g/cm³": 6.04}, "charge": "−1", "hydrogen_is": "a hydroxyl", "atoms_within_4_Å_of_the_defect_or_described_below,_by_their_numbers_in_this_cell,_xyz_in_Å": "H 168: 0.00 0.00 0.00; O 107: -0.43 -0.67 -0.57; O 105: 1.31 0.81 1.26; O 125: -0.82 -0.86 2.05; Ga 41: -0.91 -2.17 0.61; Zn 55: 0.43 -0.61 -2.34; O 111: -2.29 1.28 -0.17; Ga 33: 0.90 -0.40 2.62; O 96: 1.92 0.44 -2.11; Ga 38: 0.48 2.42 1.56; In 8: -2.58 -0.40 -1.43; O 102: 0.84 -2.91 0.44; O 128: 0.35 3.23 -0.06; In 27: -2.57 0.77 1.94; O 167: -1.07 2.09 2.49; O 75: -1.32 -0.37 -3.14; In 6: 1.56 2.46 -2.00; Zn 61: 3.22 1.30 0.95; O 140: -0.63 2.54 -2.64; In 30: -1.74 3.20 -0.78; O 151: 3.72 -0.43 0.28; O 123: 0.58 -2.53 -2.80; O 78: 1.97 -1.85 2.80; In 18: -3.42 -3.13 -0.50", "about_this_form": ["In r²SCAN this form's highest filled level lies over the conduction edge or within 0.3 eV of it, so in a larger cell the band may take its electrons.", "Its H is bonded as at charge +1, and metals nearby trap the two further electrons. Except in Ga-rich films with no In, such forms nearly always lie over their site's form at +1 in HSE06, even with the Fermi level at the conduction edge.", "The film doesn't go back once this defect is undone, so its changes include a lasting rearrangement."], "nuclei": [{"nucleus": "²H of atom 168", "is": "a hydroxyl's H", "neighbours_(and_how_many_O_each_metal_has)": "nearest O at 0.977 and 1.99 Å; its O has Ga at 1.97 Å (4 O), Zn at 1.97 Å (4 O), In at 2.33 Å (6 O)", "C_Q_MHz": {"r²SCAN": 0.259, "LAK": 0.259, "HSE06": 0.261}, "η": {"r²SCAN": 0.06, "LAK": 0.07, "HSE06": 0.06}}, {"nucleus": "¹⁷O of atom 107", "is": "a hydroxyl's O", "neighbours_(and_how_many_O_each_metal_has)": "Ga at 1.97 Å (4 O), Zn at 1.97 Å (4 O), In at 2.33 Å (6 O); H at 0.977 Å", "from_the_defect_Å": 0.98, "in_the_perfect_film": "Ga at 1.79 Å (4 O), In at 2.14 Å (6 O), In at 2.16 Å (5 O)", "moved_from_there_Å": 1.94, "in_the_perfect_film_in_r²SCAN": {"C_Q_MHz": -3.25, "η": 0.92}, "C_Q_MHz": {"r²SCAN": -6.11, "LAK": -6.38, "HSE06": -6.12}, "η": {"r²SCAN": 0.62, "LAK": 0.53, "HSE06": 0.61}}, {"nucleus": "¹¹⁵In of atom 18", "is": "a metal with a share of the trapped electrons", "neighbours": "O at 2.10, 2.18, 2.21 and 2.22 Å; nearest metal Ga at 2.91 Å", "from_the_defect_Å": 4.66, "in_the_perfect_film": "O at 2.04, 2.11, 2.15, 2.16 and 2.18 Å; nearest metal Zn at 3.02 Å", "moved_from_there_Å": 0.26, "s_electrons_gained_in_r²SCAN": 0.09, "in_the_perfect_film_in_r²SCAN": {"C_Q_MHz": 295, "η": 0.34}, "C_Q_MHz": {"r²SCAN": 290, "LAK": -302, "HSE06": -310}, "η": {"r²SCAN": 0.97, "LAK": 0.97, "HSE06": 0.99}}], "other_atoms_within_4_Å": {"columns": "the atom (and its neighbours), its distance from the defect in Å, C_Q in MHz in the perfect film in r²SCAN, the same here in r²SCAN, LAK and HSE06, and η here in r²SCAN", "rows": ["O 105 (Ga2Zn) 1.99 4.27 -3.24 -3.10 -3.35 0.92", "O 125 (InGa2Zn) 2.37 3.47 -3.46 -3.36 -3.53 0.81", "Ga 41 (4 O) 2.43 15.7 8.6 9.5 8.9 0.50", "Zn 55 (4 O, was 3 O) 2.46 51.3 -27.2 -27.3 -28.4 0.24", "O 111 (In3Ga, was In3) 2.63 4.34 3.55 3.32 3.71 0.04", "Ga 33 (4 O) 2.80 12.7 13.0 12.9 13.3 0.79", "O 96 (In2Zn) 2.88 5.70 5.80 5.34 6.07 0.78", "Ga 38 (4 O) 2.92 12.9 9.9 10.0 10.5 0.96", "In 8 (6 O) 2.98 -106 -181 -178 -190 0.74", "O 102 (In3Ga) 3.06 -2.67 -2.25 -2.13 -2.33 0.72", "O 128 (In3Ga) 3.25 -2.70 -2.60 -2.46 -2.69 0.34", "In 27 (7 O, was 6 O) 3.31 -237 -225 -223 -236 0.75", "O 167 (In2Ga) 3.42 4.21 4.23 3.94 4.43 0.37", "O 75 (In3Zn) 3.43 1.33 2.07 1.89 2.19 0.55", "In 6 (6 O) 3.53 -289 -317 -315 -336 0.27", "Zn 61 (4 O) 3.60 5.8 -13.5 -13.6 -13.9 0.61", "O 140 (In4) 3.72 1.87 1.78 -1.70 1.89 0.94", "In 30 (6 O) 3.72 139 154 153 164 0.65", "O 151 (In2Zn2) 3.75 2.90 2.34 2.29 2.39 0.38", "O 123 (In3Zn) 3.82 -1.68 -1.77 -1.67 -1.92 0.74", "O 78 (InGaZn) 3.89 6.65 6.84 6.44 7.04 0.30"]}, "run_times": ["r²SCAN ground state, with core levels and field gradients, in VASP, 2 runs (168 to 169 atoms): 425 to 534 s each on 16 vCPUs (Intel Xeon).", "LAK ground state, with core levels and field gradients, in VASP (169 atoms): 772 s on 16 vCPUs (AMD EPYC).", "HSE06 ground state, with core levels and field gradients, in VASP (169 atoms): 3,131 s on 16 vCPUs (Intel Xeon)."]}